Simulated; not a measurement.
{"material": "monolayer SnS₂ on RuAl(110)", "family": "contacts to monolayer semiconductors", "design": {"channel": "SnS2", "contact": "RuAl", "face": null}, "system": "monolayer SnS₂ on RuAl(110)", "channel": "SnS₂", "contact": "RuAl", "contact_structure": "B2", "contact_face": "(110)", "method": "One unstrained sheet on a slab of the contact, relaxed in r²SCAN+rVV10 by our DFT code, with 0.1 eV of Gaussian smearing, from a structure that the learned potential PET-MAD had chosen and relaxed. The free sheet's HSE06 band edges, with spin–orbit shifts from r²SCAN in VASP, are placed by the electrostatic potential at the sheet's innermost atoms. The values are the cells' weighted mean.", "check_against_measurements": {"summary": "Against published spectra of 18 monolayers on clean conductors (such as those of Bruix et al.), hole barriers were 0.20 eV off (root mean square, and 0.64 at worst), and the change from one channel to another 0.13 eV off, while three monolayer transistors' electron barriers (Xing et al. and Liu et al.) were 0.16 to 0.63 eV under the calculated ones. The change from one contact to another is much less sure: in those spectra it was 0.23 eV off, no better than predicting no change (0.20), and in devices, mostly of thicker flakes that were calculated as one sheet, it was 0.34 eV off against 0.42, a gain that rests on one laboratory's series, with only 5 of 14 large calculated changes measured at half their size or more. One more measured contact gave no result, as its relaxation didn't settle. A later comparison, with one spectrum each of MoSSe, WSSe, PtTe₂, phosphorene, arsenene and PbI₂ (such as that of Sakano et al.), was worse: their hole barriers were 0.38 eV off (0.73 for phosphorene), and a change of channel 0.41 eV, against 0.73 for predicting none. Beyond those, only the dichalcogenides of Mo and W, PtSe₂, InSe and GaSe were compared. The other properties, the metallic compounds and most of the other contacts weren't.", "properties": {"electron barrier": {"bar": "missed, with an error of 0.23 eV in a change of contact in spectra, against 0.20 for predicting no change, though it met the bar in devices and, over all the spectra, for a change of channel", "least_change_taken_as_resolved": "0.45 eV"}, "hole barrier": {"bar": "missed, with an error of 0.23 eV in a change of contact in spectra, against 0.20 for predicting no change, though it met the bar in devices and, over all the spectra, for a change of channel", "least_change_taken_as_resolved": "0.45 eV"}}, "failed": {"a barrier's change between two contacts, against spectra": "an error in a change of 0.23 eV, against a bar of 0.40 and 0.20 for predicting no change, though it beat that against devices"}}, "limits": "This is an ideal, clean and static contact to an undoped sheet, unlike a metal that is evaporated straight onto one. The free sheet's edges are moved rigidly, which leaves out the contact's screening of the gap and the mixing of their states. Barriers read from transistors can be far lower. Only pure Fe, Co and Ni have spin, and no charge density wave is looked for, though a contact's free top layer can relax into one. The sheet can shift one thin slab's work function by up to about 0.3 eV.", "caution": "Some of these results are doubtful; see the notes after them.", "definitions": "The electron barrier is the sheet's conduction edge less the Fermi level, and the hole barrier the Fermi level less its valence edge. The spacing is between the two facing planes of atoms. The work of separation parts the two without letting either relax.", "free_sheet": {"structure": "1T", "lattice_A": [3.655, 3.655], "ionisation_energy_eV": 7.399, "electron_affinity_eV": 4.935}, "values": {"electron_barrier_eV": 0.735, "hole_barrier_eV": 1.728, "work_function_of_slab_underside_eV": 4.852, "vacuum_level_change_on_adding_sheet_eV": 0.946, "rigid_work_of_separation_J_per_m2": 5.449, "spacing_between_outer_planes_A": 1.81}, "cells": [{"contact_thickness": "5 planes", "contact_strains": [0.0366, -0.0279], "area_A2": 138.85, "weight": 0.5, "values": {"electron_barrier_eV": 0.734, "hole_barrier_eV": 1.73, "work_function_of_slab_underside_eV": 4.852, "vacuum_level_change_on_adding_sheet_eV": 0.949, "rigid_work_of_separation_J_per_m2": 5.444, "spacing_between_outer_planes_A": 1.811}, "largest_force_eV_per_A": 0.03, "structure_from_learned_potential": {"cell_A": [[-0.0, 12.662, 0.0], [-10.966, -6.331, 0.0], [0.0, 0.0, 28.837]], "symbols": ["Sn", "S", "S", "Sn", "S", "S", "Sn", "S", "S", "Sn", "S", "S", "Sn", "S", "S", "Sn", "S", "S", "Sn", "S", "S", "Sn", "S", "S", "Sn", "S", "S", "Sn", "S", "S", "Sn", "S", "S", "Sn", "S", "S", "Ru", "Ru", "Ru", "Ru", "Ru", "Ru", "Ru", "Ru", "Ru", "Ru", "Ru", "Al", "Al", "Al", "Al", "Al", "Al", "Al", "Al", "Al", "Al", "Al", "Ru", "Ru", "Ru", "Ru", "Ru", "Ru", "Ru", "Ru", "Ru", "Ru", "Ru", "Al", "Al", "Al", "Al", "Al", "Al", "Al", "Al", "Al", "Al", "Al", "Ru", "Ru", "Ru", "Ru", "Ru", "Ru", "Ru", "Ru", "Ru", "Ru", "Ru", "Al", "Al", "Al", "Al", "Al", "Al", "Al", "Al", "Al", "Al", "Al", "Ru", "Ru", "Ru", "Ru", "Ru", "Ru", "Ru", "Ru", "Ru", "Ru", "Ru", "Al", "Al", "Al", "Al", "Al", "Al", "Al", "Al", "Al", "Al", "Al", "Ru", "Ru", "Ru", "Ru", "Ru", "Ru", "Ru", "Ru", "Ru", "Ru", "Ru", "Al", "Al", "Al", "Al", "Al", "Al", "Al", "Al", "Al", "Al", "Al"], "positions_A": [[-9.754, -2.269, 19.805], [-9.72, -0.329, 21.492], [-8.395, -1.666, 17.096], [-6.034, -2.161, 19.518], [-5.847, -0.384, 21.466], [-3.434, -1.309, 17.135], [-7.746, 0.825, 20.282], [-7.613, 2.863, 21.81], [-5.56, 1.03, 17.146], [-9.532, 3.978, 20.595], [-9.513, 6.199, 21.837], [-7.349, 5.428, 17.017], [-4.076, 0.59, 19.851], [-4.125, 2.904, 20.933], [-1.926, 2.025, 17.714], [-6.219, 3.718, 19.592], [-5.873, 6.002, 20.767], [-4.102, 4.788, 17.697], [-8.026, 7.049, 19.827], [-7.782, 9.312, 21.02], [-6.25, 8.461, 17.165], [-0.327, 0.595, 20.023], [-0.668, 2.893, 21.119], [1.339, 1.517, 17.027], [-2.375, 3.818, 19.426], [-2.309, 6.084, 20.543], [-0.49, 5.77, 17.16], [-4.217, 7.036, 19.112], [-4.169, 9.109, 20.631], [-2.478, 8.268, 17.17], [-0.168, 7.395, 19.841], [-0.589, 9.164, 21.714], [2.436, 8.619, 17.111], [-2.001, 10.26, 19.828], [-2.291, 12.302, 21.392], [0.323, 11.058, 17.084], [0.071, 0.015, 15.463], [-2.012, 2.281, 15.516], [-4.927, -0.527, 15.553], [-8.019, -3.458, 15.643], [-1.061, 7.395, 15.57], [-3.985, 4.637, 15.491], [-6.96, 1.739, 15.49], [-9.985, -1.15, 15.507], [-2.998, 9.763, 15.51], [-6.054, 6.892, 15.46], [-8.911, 4.035, 15.6], [-8.478, 6.634, 15.326], [-10.548, -3.702, 15.29], [-2.382, -0.252, 15.339], [-5.47, 9.537, 15.31], [-9.537, 1.386, 15.312], [-1.557, 4.779, 15.346], [-4.437, 2.113, 15.37], [-7.409, -0.796, 15.279], [-0.527, 10.009, 15.299], [-3.596, 7.156, 15.323], [-6.398, 4.294, 15.29], [-9.47, -4.892, 13.321], [-0.498, 3.741, 13.321], [-3.489, 0.863, 13.321], [-6.48, -2.014, 13.321], [-10.467, 2.59, 13.321], [-2.492, 6.043, 13.321], [-5.483, 3.166, 13.321], [-8.473, 0.288, 13.321], [-1.495, 11.223, 13.321], [-4.486, 8.345, 13.321], [-7.477, 5.468, 13.321], [-6.978, 8.058, 13.272], [-8.972, -2.302, 13.272], [-0.997, 1.151, 13.272], [-3.988, -1.727, 13.272], [-7.975, 2.878, 13.272], [-10.966, 0.0, 13.272], [-2.991, 3.453, 13.272], [-5.981, 0.576, 13.272], [-9.969, 5.18, 13.272], [-1.994, 8.633, 13.272], [-4.984, 5.756, 13.272], [-7.975, -3.453, 11.182], [-9.969, -1.151, 11.182], [-1.994, 2.302, 11.182], [-4.984, -0.576, 11.182], [-8.972, 4.029, 11.182], [-0.997, 7.482, 11.182], [-3.988, 4.604, 11.182], [-6.978, 1.727, 11.182], [-10.966, -6.331, 11.182], [-2.991, 9.784, 11.182], [-5.981, 6.906, 11.182], [-5.483, -3.166, 11.206], [-7.477, -0.863, 11.206], [-10.467, -3.741, 11.206], [-2.492, -0.288, 11.206], [-6.48, 4.317, 11.206], [-9.47, 1.439, 11.206], [-1.495, 4.892, 11.206], [-4.486, 2.014, 11.206], [-8.473, 6.619, 11.206], [-0.498, 10.072, 11.206], [-3.489, 7.194, 11.206], [-6.48, -2.014, 9.111], [-8.473, 0.288, 9.111], [-0.498, 3.741, 9.111], [-3.489, 0.863, 9.111], [-7.477, 5.468, 9.111], [-10.467, 2.59, 9.111], [-2.492, 6.043, 9.111], [-5.483, 3.166, 9.111], [-9.47, -4.892, 9.111], [-1.495, 11.223, 9.111], [-4.486, 8.345, 9.111], [-3.988, -1.727, 9.071], [-5.981, 0.576, 9.071], [-8.972, -2.302, 9.071], [-0.997, 1.151, 9.071], [-4.984, 5.756, 9.071], [-7.975, 2.878, 9.071], [-10.966, 0.0, 9.071], [-2.991, 3.453, 9.071], [-6.978, 8.058, 9.071], [-9.969, 5.18, 9.071], [-1.994, 8.633, 9.071], [-4.984, -0.576, 7.0], [-6.978, 1.727, 7.0], [-9.969, -1.151, 7.0], [-1.994, 2.302, 7.0], [-5.981, 6.906, 7.0], [-8.972, 4.029, 7.0], [-0.997, 7.482, 7.0], [-3.988, 4.604, 7.0], [-7.975, -3.453, 7.0], [-10.966, -6.331, 7.0], [-2.991, 9.784, 7.0], [-2.492, -0.288, 7.047], [-4.486, 2.014, 7.047], [-7.477, -0.863, 7.047], [-10.467, -3.741, 7.047], [-3.489, 7.194, 7.047], [-6.48, 4.317, 7.047], [-9.47, 1.439, 7.047], [-1.495, 4.892, 7.047], [-5.483, -3.166, 7.047], [-8.473, 6.619, 7.047], [-0.498, 10.072, 7.047]]}, "structure_after_dft": {"cell_A": [[-0.0, 12.662, 0.0], [-10.966, -6.331, 0.0], [0.0, 0.0, 28.837]], "symbols": ["Sn", "S", "S", "Sn", "S", "S", "Sn", "S", "S", "Sn", "S", "S", "Sn", "S", "S", "Sn", "S", "S", "Sn", "S", "S", "Sn", "S", "S", "Sn", "S", "S", "Sn", "S", "S", "Sn", "S", "S", "Sn", "S", "S", "Ru", "Ru", "Ru", "Ru", "Ru", "Ru", "Ru", "Ru", "Ru", "Ru", "Ru", "Al", "Al", "Al", "Al", "Al", "Al", "Al", "Al", "Al", "Al", "Al", "Ru", "Ru", "Ru", "Ru", "Ru", "Ru", "Ru", "Ru", "Ru", "Ru", "Ru", "Al", "Al", "Al", "Al", "Al", "Al", "Al", "Al", "Al", "Al", "Al", "Ru", "Ru", "Ru", "Ru", "Ru", "Ru", "Ru", "Ru", "Ru", "Ru", "Ru", "Al", "Al", "Al", "Al", "Al", "Al", "Al", "Al", "Al", "Al", "Al", "Ru", "Ru", "Ru", "Ru", "Ru", "Ru", "Ru", "Ru", "Ru", "Ru", "Ru", "Al", "Al", "Al", "Al", "Al", "Al", "Al", "Al", "Al", "Al", "Al", "Ru", "Ru", "Ru", "Ru", "Ru", "Ru", "Ru", "Ru", "Ru", "Ru", "Ru", "Al", "Al", "Al", "Al", "Al", "Al", "Al", "Al", "Al", "Al", "Al"], "positions_A": [[-9.79, -2.182, 19.838], [-9.679, -0.276, 21.539], [-8.393, -1.698, 17.102], [-6.046, -2.201, 19.276], [-5.774, -0.274, 20.991], [-3.584, -1.393, 17.24], [-7.854, 0.878, 20.071], [-7.632, 2.873, 21.66], [-5.83, 0.76, 17.237], [-9.559, 4.043, 20.475], [-9.512, 6.194, 21.815], [-7.344, 5.424, 16.994], [-3.984, 0.791, 19.439], [-4.115, 2.916, 20.831], [-1.958, 2.009, 17.755], [-6.207, 3.784, 19.541], [-5.866, 6.052, 20.736], [-4.04, 4.871, 17.692], [-8.048, 7.066, 19.81], [-7.75, 9.374, 20.912], [-6.202, 8.449, 17.15], [-0.266, 0.682, 19.901], [-0.654, 2.912, 21.129], [1.36, 1.532, 17.001], [-2.317, 3.925, 19.419], [-2.318, 6.15, 20.613], [-0.481, 5.799, 17.176], [-4.187, 7.084, 19.123], [-4.175, 9.209, 20.529], [-2.414, 8.301, 17.186], [-0.172, 7.435, 19.897], [-0.605, 9.272, 21.684], [2.403, 8.662, 17.104], [-1.967, 10.282, 19.703], [-2.361, 12.412, 21.08], [0.291, 11.075, 17.086], [0.048, 0.041, 15.44], [-2.013, 2.231, 15.54], [-4.927, -0.509, 15.567], [-8.006, -3.461, 15.598], [-1.062, 7.412, 15.571], [-4.002, 4.646, 15.491], [-6.944, 1.763, 15.516], [-9.996, -1.156, 15.501], [-2.991, 9.786, 15.546], [-6.034, 6.851, 15.443], [-8.923, 4.064, 15.551], [-8.48, 6.636, 15.315], [-10.548, -3.682, 15.288], [-2.406, -0.271, 15.362], [-5.466, 9.536, 15.29], [-9.527, 1.4, 15.288], [-1.562, 4.753, 15.351], [-4.45, 2.09, 15.346], [-7.412, -0.807, 15.278], [-0.515, 10.019, 15.283], [-3.582, 7.165, 15.306], [-6.405, 4.27, 15.286], [-9.47, -4.892, 13.32], [-0.498, 3.741, 13.32], [-3.489, 0.863, 13.32], [-6.48, -2.014, 13.32], [-10.467, 2.59, 13.32], [-2.492, 6.043, 13.32], [-5.483, 3.166, 13.32], [-8.473, 0.288, 13.32], [-1.495, 11.223, 13.32], [-4.486, 8.345, 13.32], [-7.477, 5.468, 13.32], [-6.978, 8.058, 13.29], [-8.972, -2.302, 13.29], [-0.997, 1.151, 13.29], [-3.988, -1.727, 13.29], [-7.975, 2.878, 13.29], [-10.966, 0.0, 13.29], [-2.991, 3.453, 13.29], [-5.981, 0.576, 13.29], [-9.969, 5.18, 13.29], [-1.994, 8.633, 13.29], [-4.984, 5.756, 13.29], [-7.975, -3.453, 11.208], [-9.969, -1.151, 11.208], [-1.994, 2.302, 11.208], [-4.984, -0.576, 11.208], [-8.972, 4.029, 11.208], [-0.997, 7.482, 11.208], [-3.988, 4.604, 11.208], [-6.978, 1.727, 11.208], [-10.966, -6.331, 11.208], [-2.991, 9.784, 11.208], [-5.981, 6.906, 11.208], [-5.483, -3.166, 11.212], [-7.477, -0.863, 11.212], [-10.467, -3.741, 11.212], [-2.492, -0.288, 11.212], [-6.48, 4.317, 11.212], [-9.47, 1.439, 11.212], [-1.495, 4.892, 11.212], [-4.486, 2.014, 11.212], [-8.473, 6.619, 11.212], [-0.498, 10.072, 11.212], [-3.489, 7.194, 11.212], [-6.48, -2.014, 9.136], [-8.473, 0.288, 9.136], [-0.498, 3.741, 9.136], [-3.489, 0.863, 9.136], [-7.477, 5.468, 9.136], [-10.467, 2.59, 9.136], [-2.492, 6.043, 9.136], [-5.483, 3.166, 9.136], [-9.47, -4.892, 9.136], [-1.495, 11.223, 9.136], [-4.486, 8.345, 9.136], [-3.988, -1.727, 9.12], [-5.981, 0.576, 9.12], [-8.972, -2.302, 9.12], [-0.997, 1.151, 9.12], [-4.984, 5.756, 9.12], [-7.975, 2.878, 9.12], [-10.966, 0.0, 9.12], [-2.991, 3.453, 9.12], [-6.978, 8.058, 9.12], [-9.969, 5.18, 9.12], [-1.994, 8.633, 9.12], [-4.984, -0.576, 7.036], [-6.978, 1.727, 7.036], [-9.969, -1.151, 7.036], [-1.994, 2.302, 7.036], [-5.981, 6.906, 7.036], [-8.972, 4.029, 7.036], [-0.997, 7.482, 7.036], [-3.988, 4.604, 7.036], [-7.975, -3.453, 7.036], [-10.966, -6.331, 7.036], [-2.991, 9.784, 7.036], [-2.492, -0.288, 7.066], [-4.486, 2.014, 7.066], [-7.477, -0.863, 7.066], [-10.467, -3.741, 7.066], [-3.489, 7.194, 7.066], [-6.48, 4.317, 7.066], [-9.47, 1.439, 7.066], [-1.495, 4.892, 7.066], [-5.483, -3.166, 7.066], [-8.473, 6.619, 7.066], [-0.498, 10.072, 7.066]]}}, {"contact_thickness": "6 planes", "contact_strains": [0.0366, -0.0279], "area_A2": 138.85, "weight": 0.5, "values": {"electron_barrier_eV": 0.736, "hole_barrier_eV": 1.727, "work_function_of_slab_underside_eV": 4.852, "vacuum_level_change_on_adding_sheet_eV": 0.943, "rigid_work_of_separation_J_per_m2": 5.453, "spacing_between_outer_planes_A": 1.81}, "largest_force_eV_per_A": 0.033, "structure_from_learned_potential": {"cell_A": [[-0.0, 12.662, 0.0], [-10.966, -6.331, 0.0], [0.0, 0.0, 30.937]], "symbols": ["Sn", "S", "S", "Sn", "S", "S", "Sn", "S", "S", "Sn", "S", "S", "Sn", "S", "S", "Sn", "S", "S", "Sn", "S", "S", "Sn", "S", "S", "Sn", "S", "S", "Sn", "S", "S", "Sn", "S", "S", "Sn", "S", "S", "Ru", "Ru", "Ru", "Ru", "Ru", "Ru", "Ru", "Ru", "Ru", "Ru", "Ru", "Al", "Al", "Al", "Al", "Al", "Al", "Al", "Al", "Al", "Al", "Al", "Ru", "Ru", "Ru", "Ru", "Ru", "Ru", "Ru", "Ru", "Ru", "Ru", "Ru", "Al", "Al", "Al", "Al", "Al", "Al", "Al", "Al", "Al", "Al", "Al", "Ru", "Ru", "Ru", "Ru", "Ru", "Ru", "Ru", "Ru", "Ru", "Ru", "Ru", "Al", "Al", "Al", "Al", "Al", "Al", "Al", "Al", "Al", "Al", "Al", "Ru", "Ru", "Ru", "Ru", "Ru", "Ru", "Ru", "Ru", "Ru", "Ru", "Ru", "Al", "Al", "Al", "Al", "Al", "Al", "Al", "Al", "Al", "Al", "Al", "Ru", "Ru", "Ru", "Ru", "Ru", "Ru", "Ru", "Ru", "Ru", "Ru", "Ru", "Al", "Al", "Al", "Al", "Al", "Al", "Al", "Al", "Al", "Al", "Al", "Ru", "Ru", "Ru", "Ru", "Ru", "Ru", "Ru", "Ru", "Ru", "Ru", "Ru", "Al", "Al", "Al", "Al", "Al", "Al", "Al", "Al", "Al", "Al", "Al"], "positions_A": [[-9.762, -2.294, 21.885], [-9.722, -0.349, 23.569], [-8.394, -1.66, 19.194], [-6.042, -2.184, 21.604], [-5.848, -0.405, 23.55], [-3.433, -1.311, 19.237], [-7.746, 0.805, 22.365], [-7.621, 2.84, 23.899], [-5.558, 1.034, 19.248], [-9.548, 3.954, 22.699], [-9.526, 6.177, 23.937], [-7.349, 5.428, 19.112], [-4.078, 0.572, 21.937], [-4.145, 2.883, 23.024], [-1.925, 2.023, 19.813], [-6.233, 3.705, 21.677], [-5.881, 5.985, 22.861], [-4.108, 4.776, 19.795], [-8.038, 7.026, 21.927], [-7.79, 9.293, 23.109], [-6.25, 8.461, 19.259], [-0.331, 0.583, 22.115], [-0.673, 2.879, 23.217], [1.342, 1.522, 19.124], [-2.387, 3.802, 21.533], [-2.317, 6.067, 22.647], [-0.496, 5.77, 19.255], [-4.221, 7.019, 21.21], [-4.176, 9.093, 22.723], [-2.482, 8.264, 19.268], [-0.182, 7.383, 21.938], [-0.603, 9.143, 23.825], [2.43, 8.619, 19.208], [-2.002, 10.246, 21.935], [-2.295, 12.296, 23.488], [0.322, 11.064, 19.186], [0.07, 0.02, 17.564], [-2.013, 2.279, 17.614], [-4.927, -0.526, 17.656], [-8.019, -3.457, 17.74], [-1.059, 7.397, 17.667], [-3.987, 4.635, 17.588], [-6.961, 1.738, 17.589], [-9.987, -1.149, 17.605], [-2.997, 9.762, 17.61], [-6.054, 6.888, 17.556], [-8.913, 4.038, 17.699], [-8.479, 6.636, 17.42], [-10.548, -3.7, 17.387], [-2.383, -0.254, 17.436], [-5.468, 9.536, 17.403], [-9.534, 1.386, 17.405], [-1.558, 4.779, 17.44], [-4.438, 2.111, 17.464], [-7.409, -0.798, 17.374], [-0.525, 10.014, 17.398], [-3.595, 7.155, 17.42], [-6.4, 4.291, 17.386], [-9.47, -4.892, 15.417], [-0.498, 3.741, 15.417], [-3.489, 0.863, 15.417], [-6.48, -2.014, 15.417], [-10.467, 2.59, 15.417], [-2.492, 6.043, 15.417], [-5.483, 3.166, 15.417], [-8.473, 0.288, 15.417], [-1.495, 11.223, 15.417], [-4.486, 8.345, 15.417], [-7.477, 5.468, 15.417], [-6.978, 8.058, 15.378], [-8.972, -2.302, 15.378], [-0.997, 1.151, 15.378], [-3.988, -1.727, 15.378], [-7.975, 2.878, 15.378], [-10.966, 0.0, 15.378], [-2.991, 3.453, 15.378], [-5.981, 0.576, 15.378], [-9.969, 5.18, 15.378], [-1.994, 8.633, 15.378], [-4.984, 5.756, 15.378], [-7.975, -3.453, 13.294], [-9.969, -1.151, 13.294], [-1.994, 2.302, 13.294], [-4.984, -0.576, 13.294], [-8.972, 4.029, 13.294], [-0.997, 7.482, 13.294], [-3.988, 4.604, 13.294], [-6.978, 1.727, 13.294], [-10.966, -6.331, 13.294], [-2.991, 9.784, 13.294], [-5.981, 6.906, 13.294], [-5.483, -3.166, 13.294], [-7.477, -0.863, 13.294], [-10.467, -3.741, 13.294], [-2.492, -0.288, 13.294], [-6.48, 4.317, 13.294], [-9.47, 1.439, 13.294], [-1.495, 4.892, 13.294], [-4.486, 2.014, 13.294], [-8.473, 6.619, 13.294], [-0.498, 10.072, 13.294], [-3.489, 7.194, 13.294], [-6.48, -2.014, 11.182], [-8.473, 0.288, 11.182], [-0.498, 3.741, 11.182], [-3.489, 0.863, 11.182], [-7.477, 5.468, 11.182], [-10.467, 2.59, 11.182], [-2.492, 6.043, 11.182], [-5.483, 3.166, 11.182], [-9.47, -4.892, 11.182], [-1.495, 11.223, 11.182], [-4.486, 8.345, 11.182], [-3.988, -1.727, 11.202], [-5.981, 0.576, 11.202], [-8.972, -2.302, 11.202], [-0.997, 1.151, 11.202], [-4.984, 5.756, 11.202], [-7.975, 2.878, 11.202], [-10.966, 0.0, 11.202], [-2.991, 3.453, 11.202], [-6.978, 8.058, 11.202], [-9.969, 5.18, 11.202], [-1.994, 8.633, 11.202], [-4.984, -0.576, 9.112], [-6.978, 1.727, 9.112], [-9.969, -1.151, 9.112], [-1.994, 2.302, 9.112], [-5.981, 6.906, 9.112], [-8.972, 4.029, 9.112], [-0.997, 7.482, 9.112], [-3.988, 4.604, 9.112], [-7.975, -3.453, 9.112], [-10.966, -6.331, 9.112], [-2.991, 9.784, 9.112], [-2.492, -0.288, 9.069], [-4.486, 2.014, 9.069], [-7.477, -0.863, 9.069], [-10.467, -3.741, 9.069], [-3.489, 7.194, 9.069], [-6.48, 4.317, 9.069], [-9.47, 1.439, 9.069], [-1.495, 4.892, 9.069], [-5.483, -3.166, 9.069], [-8.473, 6.619, 9.069], [-0.498, 10.072, 9.069], [-3.489, 0.863, 7.0], [-5.483, 3.166, 7.0], [-8.473, 0.288, 7.0], [-0.498, 3.741, 7.0], [-4.486, 8.345, 7.0], [-7.477, 5.468, 7.0], [-10.467, 2.59, 7.0], [-2.492, 6.043, 7.0], [-6.48, -2.014, 7.0], [-9.47, -4.892, 7.0], [-1.495, 11.223, 7.0], [-0.997, 1.151, 7.046], [-2.991, 3.453, 7.046], [-5.981, 0.576, 7.046], [-8.972, -2.302, 7.046], [-1.994, 8.633, 7.046], [-4.984, 5.756, 7.046], [-7.975, 2.878, 7.046], [-10.966, 0.0, 7.046], [-3.988, -1.727, 7.046], [-6.978, 8.058, 7.046], [-9.969, 5.18, 7.046]]}, "structure_after_dft": {"cell_A": [[-0.0, 12.662, 0.0], [-10.966, -6.331, 0.0], [0.0, 0.0, 30.937]], "symbols": ["Sn", "S", "S", "Sn", "S", "S", "Sn", "S", "S", "Sn", "S", "S", "Sn", "S", "S", "Sn", "S", "S", "Sn", "S", "S", "Sn", "S", "S", "Sn", "S", "S", "Sn", "S", "S", "Sn", "S", "S", "Sn", "S", "S", "Ru", "Ru", "Ru", "Ru", "Ru", "Ru", "Ru", "Ru", "Ru", "Ru", "Ru", "Al", "Al", "Al", "Al", "Al", "Al", "Al", "Al", "Al", "Al", "Al", "Ru", "Ru", "Ru", "Ru", "Ru", "Ru", "Ru", "Ru", "Ru", "Ru", "Ru", "Al", "Al", "Al", "Al", "Al", "Al", "Al", "Al", "Al", "Al", "Al", "Ru", "Ru", "Ru", "Ru", "Ru", "Ru", "Ru", "Ru", "Ru", "Ru", "Ru", "Al", "Al", "Al", "Al", "Al", "Al", "Al", "Al", "Al", "Al", "Al", "Ru", "Ru", "Ru", "Ru", "Ru", "Ru", "Ru", "Ru", "Ru", "Ru", "Ru", "Al", "Al", "Al", "Al", "Al", "Al", "Al", "Al", "Al", "Al", "Al", "Ru", "Ru", "Ru", "Ru", "Ru", "Ru", "Ru", "Ru", "Ru", "Ru", "Ru", "Al", "Al", "Al", "Al", "Al", "Al", "Al", "Al", "Al", "Al", "Al", "Ru", "Ru", "Ru", "Ru", "Ru", "Ru", "Ru", "Ru", "Ru", "Ru", "Ru", "Al", "Al", "Al", "Al", "Al", "Al", "Al", "Al", "Al", "Al", "Al"], "positions_A": [[-9.778, -2.167, 21.942], [-9.678, -0.274, 23.662], [-8.383, -1.693, 19.194], [-6.046, -2.189, 21.404], [-5.767, -0.276, 23.136], [-3.553, -1.367, 19.33], [-7.843, 0.862, 22.192], [-7.632, 2.876, 23.757], [-5.796, 0.801, 19.324], [-9.559, 4.018, 22.547], [-9.504, 6.189, 23.854], [-7.352, 5.416, 19.098], [-3.98, 0.776, 21.571], [-4.115, 2.913, 22.942], [-1.977, 2.014, 19.846], [-6.201, 3.772, 21.636], [-5.873, 6.049, 22.822], [-4.053, 4.859, 19.794], [-8.031, 7.085, 21.881], [-7.752, 9.368, 23.027], [-6.196, 8.453, 19.242], [-0.278, 0.675, 21.956], [-0.647, 2.901, 23.198], [1.359, 1.534, 19.102], [-2.329, 3.916, 21.518], [-2.32, 6.138, 22.71], [-0.49, 5.785, 19.274], [-4.182, 7.078, 21.216], [-4.17, 9.198, 22.634], [-2.433, 8.294, 19.29], [-0.167, 7.423, 22.004], [-0.602, 9.269, 23.781], [2.388, 8.646, 19.203], [-1.97, 10.277, 21.81], [-2.34, 12.404, 23.197], [0.277, 11.069, 19.183], [0.052, 0.04, 17.54], [-2.011, 2.234, 17.629], [-4.931, -0.516, 17.668], [-8.003, -3.469, 17.695], [-1.066, 7.413, 17.677], [-4.005, 4.644, 17.593], [-6.948, 1.768, 17.608], [-9.997, -1.157, 17.596], [-2.99, 9.781, 17.642], [-6.038, 6.851, 17.544], [-8.928, 4.064, 17.651], [-8.48, 6.633, 17.413], [-10.547, -3.683, 17.384], [-2.402, -0.269, 17.456], [-5.466, 9.532, 17.382], [-9.528, 1.396, 17.384], [-1.562, 4.753, 17.447], [-4.45, 2.091, 17.452], [-7.418, -0.805, 17.37], [-0.516, 10.019, 17.374], [-3.588, 7.162, 17.402], [-6.409, 4.273, 17.382], [-9.47, -4.892, 15.419], [-0.498, 3.741, 15.419], [-3.489, 0.863, 15.419], [-6.48, -2.014, 15.419], [-10.467, 2.59, 15.419], [-2.492, 6.043, 15.419], [-5.483, 3.166, 15.419], [-8.473, 0.288, 15.419], [-1.495, 11.223, 15.419], [-4.486, 8.345, 15.419], [-7.477, 5.468, 15.419], [-6.978, 8.058, 15.387], [-8.972, -2.302, 15.387], [-0.997, 1.151, 15.387], [-3.988, -1.727, 15.387], [-7.975, 2.878, 15.387], [-10.966, 0.0, 15.387], [-2.991, 3.453, 15.387], [-5.981, 0.576, 15.387], [-9.969, 5.18, 15.387], [-1.994, 8.633, 15.387], [-4.984, 5.756, 15.387], [-7.975, -3.453, 13.306], [-9.969, -1.151, 13.306], [-1.994, 2.302, 13.306], [-4.984, -0.576, 13.306], [-8.972, 4.029, 13.306], [-0.997, 7.482, 13.306], [-3.988, 4.604, 13.306], [-6.978, 1.727, 13.306], [-10.966, -6.331, 13.306], [-2.991, 9.784, 13.306], [-5.981, 6.906, 13.306], [-5.483, -3.166, 13.309], [-7.477, -0.863, 13.309], [-10.467, -3.741, 13.309], [-2.492, -0.288, 13.309], [-6.48, 4.317, 13.309], [-9.47, 1.439, 13.309], [-1.495, 4.892, 13.309], [-4.486, 2.014, 13.309], [-8.473, 6.619, 13.309], [-0.498, 10.072, 13.309], [-3.489, 7.194, 13.309], [-6.48, -2.014, 11.205], [-8.473, 0.288, 11.205], [-0.498, 3.741, 11.205], [-3.489, 0.863, 11.205], [-7.477, 5.468, 11.205], [-10.467, 2.59, 11.205], [-2.492, 6.043, 11.205], [-5.483, 3.166, 11.205], [-9.47, -4.892, 11.205], [-1.495, 11.223, 11.205], [-4.486, 8.345, 11.205], [-3.988, -1.727, 11.22], [-5.981, 0.576, 11.22], [-8.972, -2.302, 11.22], [-0.997, 1.151, 11.22], [-4.984, 5.756, 11.22], [-7.975, 2.878, 11.22], [-10.966, 0.0, 11.22], [-2.991, 3.453, 11.22], [-6.978, 8.058, 11.22], [-9.969, 5.18, 11.22], [-1.994, 8.633, 11.22], [-4.984, -0.576, 9.141], [-6.978, 1.727, 9.141], [-9.969, -1.151, 9.141], [-1.994, 2.302, 9.141], [-5.981, 6.906, 9.141], [-8.972, 4.029, 9.141], [-0.997, 7.482, 9.141], [-3.988, 4.604, 9.141], [-7.975, -3.453, 9.141], [-10.966, -6.331, 9.141], [-2.991, 9.784, 9.141], [-2.492, -0.288, 9.114], [-4.486, 2.014, 9.114], [-7.477, -0.863, 9.114], [-10.467, -3.741, 9.114], [-3.489, 7.194, 9.114], [-6.48, 4.317, 9.114], [-9.47, 1.439, 9.114], [-1.495, 4.892, 9.114], [-5.483, -3.166, 9.114], [-8.473, 6.619, 9.114], [-0.498, 10.072, 9.114], [-3.489, 0.863, 7.04], [-5.483, 3.166, 7.04], [-8.473, 0.288, 7.04], [-0.498, 3.741, 7.04], [-4.486, 8.345, 7.04], [-7.477, 5.468, 7.04], [-10.467, 2.59, 7.04], [-2.492, 6.043, 7.04], [-6.48, -2.014, 7.04], [-9.47, -4.892, 7.04], [-1.495, 11.223, 7.04], [-0.997, 1.151, 7.066], [-2.991, 3.453, 7.066], [-5.981, 0.576, 7.066], [-8.972, -2.302, 7.066], [-1.994, 8.633, 7.066], [-4.984, 5.756, 7.066], [-7.975, 2.878, 7.066], [-10.966, 0.0, 7.066], [-3.988, -1.727, 7.066], [-6.978, 8.058, 7.066], [-9.969, 5.18, 7.066]]}}], "notes_on_the_results": {"notes": ["in the first cell, the atoms of the sheet's lowest plane lie from 1.58 to 2.34 Å over the contact's top plane, and the barriers are means over places that differ by up to 0.58 eV", "in the second cell, the atoms of the sheet's lowest plane lie from 1.59 to 2.33 Å over the contact's top plane, and the barriers are means over places that differ by up to 0.57 eV", "a bond in the sheet has changed by over 10%, so the barriers only say where the free sheet's edges would lie"]}, "run_times": ["starting structure from the learned potential PET-MAD, 2 runs (146 to 168 atoms): 203 to 231 s each on 16 vCPUs (AMD EPYC).", "r²SCAN+rVV10 relaxation in our DFT code, 2 runs (146 to 168 atoms): 881 to 1,345 s each on 60 vCPUs (AMD EPYC, Intel Xeon).", "r²SCAN+rVV10 single point in our DFT code, 2 runs (146 to 168 atoms): 405 to 442 s each on 60 vCPUs (AMD EPYC).", "r²SCAN+rVV10 single points on the whole and its two parts in our DFT code, 2 runs (146 to 168 atoms): 303 to 393 s each on 60 vCPUs (AMD EPYC, Intel Xeon)."]}